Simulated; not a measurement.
{"fragment": "CH2C", "formula": "C2H2", "face": "tetragonal WSi₂(112)", "about": "Part of a network of reactions for the thermal atomic layer deposition of WSi2 on itself. The slab was cut from the crystal at rev-vdW-DF2's lattice (a = 3.226, c = 7.858 Å), and is 8.4 Å thick, with its lowest 57% of atoms held and Si outermost. In rev-vdW-DF2 it had the lowest surface energy of 19 endings of 9 low-index faces that aren't polar, each in its smallest cell, at chemical potentials midway between those of the film's equilibria with its two neighbouring solids. In rev-vdW-DF2's tests of this slab with Cl, CO and an adatom, a finer k-mesh than the energies' moved an energy of adsorption by up to 0.005 eV (0.3%), a wider cell (where the site was the same) by 0.04 eV (2.4%), and more held layers by 0.09 eV (5.5%), where the percentages are of those energies' mean size. Its outer atoms shift off their symmetric places, in patterns that lie within 0.02 eV a cell of one another. The film is taken to be this form of the crystal, though it may grow in another, or be amorphous.", "method": "Plane-wave PAW DFT. rev-vdW-DF2 made the structures and vibrations, from starts that learned potentials proposed, and r²SCAN+rVV10, optB88-vdW and RPBE are single points on those structures. optB88-vdW is close kin to rev-vdW-DF2, so their agreement shows little, and RPBE has no dispersion, so it binds large fragments too weakly. A star marks what is adsorbed. Each fragment is alone in its cell on a clean face, where a film that grows is crowded and rough. Energies are electronic, with no zero-point energy unless they say so. The slab is W24Si60, with its lowest 48 atoms held, in a cell of 1.24 nm² by 25 Å, with a dipole correction. Its k-mesh is 2×2 shifted for structures and 3×3 for energies, which are extrapolated from a Gaussian smearing of 0.2 eV. Each energy had a search for lower electronic states. rev-vdW-DF2's also tested for a magnet, and the other methods have spin only where it found one. Free molecules and solids were relaxed in rev-vdW-DF2 too, in cells and meshes of their own, and each method has one cutoff for them and the slab. Atoms count as bonded within 1.22 times the sum of their covalent radii plus 0.1 Å, and hollows of different stacking aren't told apart. Wavenumbers are with the slab held still, so by the reduced mass the stretch of a bond to one of its atoms is too low, by up to about half where that atom is much the lighter.", "search": "The learned potential PET-MAD relaxed 40 starts, which were made by docking it at random sites. It then tried 16 changes to the lowest. Another learned potential relaxed 96 more starts. DFT relaxed 2 of the proposed structures.", "known_errors": ["Against 9 binding energies of H, O and small molecules on Ru, Rh and Ir, derived from measurements, the mean absolute error was 0.33 eV (29% of the mean size) in rev-vdW-DF2, 0.49 (43%) in r²SCAN+rVV10, 0.33 (29%) in optB88-vdW and 0.29 (25%) in RPBE. In rev-vdW-DF2, all of them were too strong. RPBE's error is mostly that of NH₃ and two alkanes, which it binds too weakly or not at all. In rev-vdW-DF2, 7 differences between them of over 0.2 eV (0.61 on average) were 25% off, and 100% had the right sign. So rev-vdW-DF2 missed our pass mark (0.2 eV and 25%, with differences under 50% off and 85% right in sign). Trends between faces are barely tested. No measured case had a halogen, a precursor or a large ligand, or was on Mo or a compound.", "A random 75 early fragments were searched again, about three times as hard and from another seed. In rev-vdW-DF2 that found a state over 0.1 eV lower (3% of a mean formation energy) in 6 of them, by at most 0.8 eV. The larger ones among them had had about 50 to 65 starts on PET-MAD, where later ones have 112."], "formation_energy_eV": {"reaction": "2 CH4(g) → CH2C* + 3 H2(g)", "rev-vdW-DF2": 2.06, "r²SCAN+rVV10": 2.27, "optB88-vdW": 2.07, "RPBE": 2.8, "range": "0.74 eV, 32% of their mean size (0.21 eV without RPBE)", "signs": "agree"}, "in_rev-vdW-DF2": {"bonded": "C to 2 Si and 1 W; C to 1 W", "bonds_to_the_slab_Å": {"C1–Si(s)": [1.86, 1.88], "C1–W(s)": [2.26], "C2–W(s)": [2.46]}, "own_bonds_Å": {"C1–C2": 1.42, "C2–H3": 1.09, "C2–H4": 1.1}, "bader_charge_e": -1.63, "bader_charges_e": {"C1": -1.54, "C2": -0.17, "H3": 0.04, "H4": 0.04}, "work_function_eV": {"clean": 4.63, "with_it": 4.38}, "d_band_centre_of_the_bonded_atoms_when_clean_eV": -0.31, "largest_move_of_a_slab_atom_Å": 0.61, "wavenumbers_cm-1": "223 248 401 498 628 762 920 1069 1222 1425 2982 3062", "poses_and_their_eV_above_it_on_the_structures_mesh": [["C to 2 Si and 1 W; C to 1 W", 0.0], ["C to 2 Si and 1 W; C to 1 Si", 0.09]], "structure_Å": "C1 0.00 0.00 0.57; C2 -1.13 -0.55 1.24; H3 -1.74 0.10 1.88; H4 -1.12 -1.60 1.52; W(s) -1.45 -0.10 -1.16; Si(s) 1.16 -1.02 -0.47; Si(s) 0.08 1.83 0.13"}, "doubts": ["Some of these results are doubtful; see the notes after them."], "notes_on_the_results": {"doubts": ["It moves distant atoms of the slab by up to 0.43 Å, so its energy may include a change of the face itself."]}, "run_times": ["a search for a fragment's poses with the learned potential PET-MAD (88 atoms): 200 s on 16 vCPUs (AMD EPYC).", "relaxations with a learned potential, and not DFT (88 atoms): 12 s on one shared H100.", "rev-vdW-DF2 relaxation of a slab, 3 runs (84 to 88 atoms): 26 to 86 s each on 16 vCPUs (AMD EPYC).", "rev-vdW-DF2 single point on a slab, with a search for lower electronic states, 4 runs (84 to 88 atoms): 16 to 330 s each on 16 vCPUs (AMD EPYC, Intel Xeon).", "r²SCAN+rVV10 single point on a slab, with a search for lower electronic states, 2 runs (84 to 88 atoms): 82 to 147 s each on 16 vCPUs (AMD EPYC).", "optB88-vdW single point on a slab, with a search for lower electronic states, 2 runs (84 to 88 atoms): 29 to 42 s each on 16 vCPUs (AMD EPYC).", "RPBE single point on a slab, with a search for lower electronic states, 2 runs (84 to 88 atoms): 19 to 33 s each on 16 vCPUs (AMD EPYC).", "rev-vdW-DF2 force constants of an adsorbate by finite differences in the DFT code (88 atoms): 461 s on 16 vCPUs (Intel Xeon)."]}